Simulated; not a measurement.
{"fragment": "HCO", "formula": "CHO", "face": "Al₃Ta(110)", "about": "Part of a network of reactions for the thermal atomic layer deposition of Al3Ta on itself. The slab was cut from the crystal at rev-vdW-DF2's lattice (a = 3.846, c = 8.550 Å), and is 8.1 Å thick, with its lowest 57% of atoms held and Al outermost. In rev-vdW-DF2 it had the lowest surface energy of 23 endings of 9 low-index faces that aren't polar, each in its smallest cell, at chemical potentials midway between those of the film's equilibria with its two neighbouring solids. In rev-vdW-DF2's tests of this slab with Cl, CO and an adatom, a finer k-mesh than the energies' moved an energy of adsorption by up to 0.01 eV (0.7%), a wider cell (where the site was the same) by 0.01 eV (0.6%), and more held layers by 0.04 eV (2.3%), where the percentages are of those energies' mean size.", "method": "Plane-wave PAW DFT. rev-vdW-DF2 made the structures and vibrations, from starts that learned potentials proposed, and r²SCAN+rVV10, optB88-vdW and RPBE are single points on those structures. optB88-vdW is close kin to rev-vdW-DF2, so their agreement shows little, and RPBE has no dispersion, so it binds large fragments too weakly. A star marks what is adsorbed. Each fragment is alone in its cell on a clean face, where a film that grows is crowded and rough. Energies are electronic, with no zero-point energy unless they say so. The slab is Al66Ta18, with its lowest 48 atoms held, in a cell of 1.40 nm² by 25 Å, with a dipole correction. Its k-mesh is 2×2 shifted for structures and 3×3 for energies, which are extrapolated from a Gaussian smearing of 0.2 eV. Each energy had a search for lower electronic states. rev-vdW-DF2's also tested for a magnet, and the other methods have spin only where it found one. Free molecules and solids were relaxed in rev-vdW-DF2 too, in cells and meshes of their own, and each method has one cutoff for them and the slab. Atoms count as bonded within 1.22 times the sum of their covalent radii plus 0.1 Å, and hollows of different stacking aren't told apart. Wavenumbers are with the slab held still, so by the reduced mass the stretch of a bond to one of its atoms is too low, by up to about half where that atom is much the lighter.", "search": "The learned potential PET-MAD relaxed 40 starts, which were made by docking it at random sites. It then tried 16 changes to the lowest. Another learned potential relaxed 96 more starts. DFT relaxed 4 of the proposed structures.", "known_errors": ["Against 9 binding energies of H, O and small molecules on Ru, Rh and Ir, derived from measurements, the mean absolute error was 0.33 eV (29% of the mean size) in rev-vdW-DF2, 0.49 (43%) in r²SCAN+rVV10, 0.33 (29%) in optB88-vdW and 0.29 (25%) in RPBE. In rev-vdW-DF2, all of them were too strong. RPBE's error is mostly that of NH₃ and two alkanes, which it binds too weakly or not at all. In rev-vdW-DF2, 7 differences between them of over 0.2 eV (0.61 on average) were 25% off, and 100% had the right sign. So rev-vdW-DF2 missed our pass mark (0.2 eV and 25%, with differences under 50% off and 85% right in sign). Trends between faces are barely tested. No measured case had a halogen, a precursor or a large ligand, or was on Mo or a compound.", "A random 75 early fragments were searched again, about three times as hard and from another seed. In rev-vdW-DF2 that found a state over 0.1 eV lower (3% of a mean formation energy) in 6 of them, by at most 0.8 eV. The larger ones among them had had about 50 to 65 starts on PET-MAD, where later ones have 112."], "first_starts_that_became_something_else_on_PET-MAD": {"CH* + O*": 3, "CO* + H*": 2}, "formation_energy_eV": {"reaction": "CH4(g) + H2O(g) → HCO* + 2.5 H2(g)", "rev-vdW-DF2": 1.51, "r²SCAN+rVV10": 1.75, "optB88-vdW": 1.4, "RPBE": 2.24, "range": "0.84 eV, 49% of their mean size (0.35 eV without RPBE)", "signs": "agree"}, "in_rev-vdW-DF2": {"bonded": "C to 1 Al and 1 Ta; O to 2 Al", "bonds_to_the_slab_Å": {"C1–Al(s)": [2.08], "C1–Ta(s)": [2.14], "O3–Al(s)": [1.87, 1.92]}, "own_bonds_Å": {"C1–H2": 1.1, "C1–O3": 1.5}, "bader_charge_e": -1.88, "bader_charges_e": {"C1": -0.55, "H2": 0.03, "O3": -1.36}, "work_function_eV": {"clean": 4.01, "with_it": 4.0}, "d_band_centre_of_the_bonded_atoms_when_clean_eV": 0.47, "largest_move_of_a_slab_atom_Å": 0.33, "wavenumbers_cm-1": "209 282 364 425 544 685 727 1214 2972", "poses_and_their_eV_above_it_on_the_structures_mesh": [["C to 1 Al and 1 Ta; O to 2 Al", 0.0], ["C to 2 Al and 1 Ta; O to 1 Al", 0.13], ["C to 1 Al; O to 1 Al", 0.17]], "structure_Å": "C1 0.00 0.00 0.79; H2 -0.51 -0.43 1.67; O3 0.53 1.33 1.25; Ta(s) 0.47 -0.70 -1.18; Al(s) -0.99 1.71 0.15; Al(s) 1.94 1.53 0.04"}, "run_times": ["a search for a fragment's poses with the learned potential PET-MAD (87 atoms): 228 s on 16 vCPUs (Intel Xeon).", "relaxations with a learned potential, and not DFT (87 atoms): 15 s on one shared H100.", "rev-vdW-DF2 relaxation of a slab, 5 runs (84 to 87 atoms): 35 to 173 s each on 16 vCPUs (AMD EPYC, Intel Xeon).", "rev-vdW-DF2 single point on a slab, with a search for lower electronic states, 3 runs (84 to 87 atoms): 18 to 662 s each on 16 vCPUs (AMD EPYC, Intel Xeon).", "r²SCAN+rVV10 single point on a slab, with a search for lower electronic states, 2 runs (84 to 87 atoms): 126 to 488 s each on 16 vCPUs (AMD EPYC, Intel Xeon).", "optB88-vdW single point on a slab, with a search for lower electronic states, 2 runs (84 to 87 atoms): 29 to 45 s each on 16 vCPUs (AMD EPYC).", "RPBE single point on a slab, with a search for lower electronic states, 2 runs (84 to 87 atoms): 28 to 30 s each on 16 vCPUs (AMD EPYC).", "rev-vdW-DF2 force constants of an adsorbate by finite differences in the DFT code (87 atoms): 305 s on 16 vCPUs (Intel Xeon)."]}